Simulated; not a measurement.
{"formula": "CdVO3Cl", "space_group": "Pnma", "property": "phonon spectrum", "method": {"name": "harmonic phonons by finite displacements in r²SCAN", "program": "The DFT code for the forces and phonopy 4.13 for the interpolation, with our own scripts for the force constants and sums", "known_error": "In our tests of r²SCAN on insulators without moments, the highest optical frequency at Γ, without any longitudinal shift, was typically 1.3% from the measured one (91 crystals) and the entropy at 298 K 1.2% (62), with nine in ten within about 6 and 4%, but one soft polar mode was 30% too low."}, "notes": ["The force constants are from frozen waves at 8 distinct wavevectors, on a superlattice that is at least 7 Å across.", "The LO–TO splitting is from Born charges and ε∞ found by perturbation theory with r²SCAN.", "The optical frequencies at Γ are without the shift of the longitudinal modes.", "The sums over the modes are given whether or not the crystal survives to each temperature, and leave out anharmonicity and thermal expansion.", "An instability between the calculated wavevectors could be missed, as could a weak one to a uniform strain.", "The Debye temperature is that of a Debye spectrum with the same mean frequency, and can lie far from the usual one, which rests on the sound waves.", "The dispersion's lines are in the reciprocal axes of the conventional cell, and run from Γ up to the wave that doubles the primitive cell. A point with * is interpolated, which is least sure for the lowest branches, and can make a real mode imaginary. At ζ = 0 the longitudinal modes have their shift for that direction. On a superlattice under 10 Å across, a low mode with * can be off by half or more, as one was in our test of HfVGe. Here the interpolation may well make the lowest modes too soft.", "Wavevectors q are in the reciprocal axes of the conventional cell.", "The remaining notes are on the crystal's structure and ground state.", "In our tests on thirteen oxides of pentavalent V, the gap in r²SCAN was from 13% narrower than the measured one to 30% wider, and more often wider."], "caution": "Some of these results are doubtful; see the notes after them.", "values": {"has_imaginary_modes": false, "highest_frequency_cm-1": 1055, "optical_frequencies_at_gamma_cm-1": [34, 51, 53, 54, 55, 69, 72, 80, 87, 90, 92, 99, 100, 111, 118, 128, 129, 140, 144, 147, 154, 155, 156, 157, 158, 159, 162, 164, 164, 172, 183, 210, 212, 242, 244, 244, 250, 250, 255, 259, 270, 308, 309, 319, 320, 325, 326, 335, 336, 397, 400, 424, 424, 480, 480, 551, 551, 590, 592, 724, 724, 838, 840, 841, 866, 997, 1008, 1010, 1044], "highest_longitudinal_frequency_at_gamma_cm-1": 1055, "frequencies_at_zone_boundary_cm-1": {"q = (1/2, 0, 0)": [21, 21, 27, 27, 35, 35, 64, 64, 72, 72, 83, 83, 91, 91, 96, 96, 120, 120, 129, 129, 143, 143, 154, 154, 155, 155, 157, 157, 164, 164, 165, 165, 181, 181, 211, 211, 244, 244, 250, 250, 257, 257, 269, 269, 308, 308, 319, 319, 326, 326, 336, 336, 398, 398, 424, 424, 480, 480, 551, 551, 592, 592, 724, 724, 839, 839, 865, 865, 1009, 1009, 1045, 1045], "q = (1/2, 0, 1/2)": [41, 41, 46, 46, 52, 52, 62, 62, 65, 65, 90, 90, 92, 92, 92, 92, 121, 121, 128, 128, 148, 148, 153, 153, 156, 156, 159, 159, 161, 161, 169, 169, 174, 174, 225, 225, 231, 231, 242, 242, 251, 251, 254, 254, 318, 318, 322, 322, 334, 334, 339, 339, 388, 388, 407, 407, 481, 481, 552, 552, 630, 630, 723, 723, 830, 830, 899, 899, 989, 989, 1032, 1032], "q = (0, 0, 1/2)": [42, 42, 46, 46, 57, 57, 59, 59, 62, 62, 81, 81, 92, 92, 105, 105, 116, 116, 127, 127, 149, 149, 154, 154, 156, 156, 159, 159, 161, 161, 170, 170, 174, 174, 226, 226, 230, 230, 242, 242, 251, 251, 254, 254, 318, 318, 322, 322, 334, 334, 340, 340, 388, 388, 407, 407, 481, 481, 552, 552, 630, 630, 724, 724, 830, 830, 899, 899, 989, 989, 1033, 1033], "q = (0, 1/2, 1/2)": [65, 65, 67, 67, 74, 74, 76, 76, 96, 96, 101, 101, 110, 110, 111, 111, 131, 131, 139, 139, 145, 145, 148, 148, 185, 185, 195, 195, 215, 215, 226, 226, 229, 229, 231, 231, 266, 266, 267, 267, 280, 280, 285, 285, 360, 360, 360, 360, 388, 388, 388, 388, 399, 399, 399, 399, 496, 496, 496, 496, 733, 733, 733, 733, 844, 844, 845, 845, 980, 980, 981, 981], "q = (0, 1/2, 0)": [65, 65, 67, 67, 81, 81, 82, 82, 86, 86, 103, 103, 105, 105, 107, 107, 119, 119, 137, 137, 144, 144, 156, 156, 194, 194, 200, 200, 218, 218, 218, 218, 229, 229, 233, 233, 248, 248, 257, 257, 298, 298, 299, 299, 361, 361, 362, 362, 387, 387, 388, 388, 396, 396, 396, 396, 501, 501, 502, 502, 731, 731, 731, 731, 844, 844, 846, 846, 980, 980, 980, 980], "q = (1/2, 1/2, 1/2)": [66, 66, 66, 66, 75, 75, 75, 75, 98, 98, 98, 98, 111, 111, 111, 111, 134, 134, 134, 134, 147, 147, 147, 147, 189, 189, 189, 189, 221, 221, 221, 221, 230, 230, 230, 230, 267, 267, 267, 267, 282, 282, 282, 282, 360, 360, 360, 360, 388, 388, 388, 388, 399, 399, 399, 399, 496, 496, 496, 496, 733, 733, 733, 733, 845, 845, 845, 845, 981, 981, 981, 981], "q = (1/2, 1/2, 0)": [66, 66, 66, 66, 81, 81, 81, 81, 94, 94, 94, 94, 106, 106, 106, 106, 128, 128, 128, 128, 151, 151, 151, 151, 197, 197, 197, 197, 217, 217, 217, 217, 231, 231, 231, 231, 253, 253, 253, 253, 299, 299, 299, 299, 361, 361, 361, 361, 387, 387, 387, 387, 396, 396, 396, 396, 501, 501, 501, 501, 731, 731, 731, 731, 845, 845, 845, 845, 980, 980, 980, 980]}, "dispersion_cm-1": {"(ζ, 0, 0)": {"ζ = 0": [0, 0, 0, 34, 53, 54, 55, 55, 69, 72, 80, 87, 90, 92, 99, 100, 111, 122, 128, 129, 140, 147, 154, 155, 156, 156, 157, 158, 163, 164, 164, 167, 179, 183, 210, 212, 244, 244, 250, 250, 255, 259, 267, 270, 308, 309, 319, 320, 325, 326, 335, 336, 397, 400, 424, 424, 480, 480, 551, 551, 591, 592, 724, 724, 838, 840, 865, 866, 1008, 1010, 1044, 1045], "ζ = 1/4*": [11, 14, 17, 30, 42, 48, 58, 65, 68, 73, 80, 86, 90, 91, 97, 98, 115, 122, 128, 130, 141, 146, 154, 155, 155, 155, 157, 158, 164, 164, 164, 167, 180, 183, 210, 212, 244, 244, 250, 250, 255, 258, 268, 270, 308, 309, 319, 320, 325, 326, 335, 336, 397, 399, 424, 424, 480, 480, 551, 551, 591, 592, 724, 724, 838, 839, 865, 866, 1008, 1010, 1044, 1045], "ζ = 1/2": [21, 21, 27, 27, 35, 35, 64, 64, 72, 72, 83, 83, 91, 91, 96, 96, 120, 120, 129, 129, 143, 143, 154, 154, 155, 155, 157, 157, 164, 164, 165, 165, 181, 181, 211, 211, 244, 244, 250, 250, 257, 257, 269, 269, 308, 308, 319, 319, 326, 326, 336, 336, 398, 398, 424, 424, 480, 480, 551, 551, 592, 592, 724, 724, 839, 839, 865, 865, 1009, 1009, 1045, 1045]}, "(0, ζ, 0)": {"ζ = 0": [0, 0, 0, 34, 51, 53, 54, 55, 69, 72, 80, 87, 90, 92, 99, 100, 111, 118, 128, 129, 140, 144, 147, 154, 155, 156, 158, 159, 160, 163, 164, 164, 172, 183, 210, 212, 241, 244, 250, 250, 255, 259, 268, 270, 308, 309, 320, 325, 326, 335, 336, 375, 397, 400, 424, 424, 480, 551, 551, 590, 592, 683, 724, 724, 838, 840, 841, 866, 997, 1008, 1010, 1044], "ζ = 1/4*": [43, 50, 63, 64, 69, 70, 76, 80, 80, 82, 88, 89, 112, 116, 121, 125, 130, 130, 131, 136, 140, 145, 153, 154, 158, 166, 194, 197, 197, 198, 201, 206, 207, 210, 221, 228, 235, 236, 240, 241, 281, 282, 313, 313, 324, 325, 327, 328, 360, 360, 377, 380, 386, 386, 408, 414, 507, 523, 533, 534, 685, 713, 739, 741, 840, 841, 845, 854, 986, 995, 995, 996], "ζ = 1/2": [65, 65, 67, 67, 81, 81, 82, 82, 86, 86, 103, 103, 105, 105, 107, 107, 119, 119, 137, 137, 144, 144, 156, 156, 194, 194, 200, 200, 218, 218, 218, 218, 229, 229, 233, 233, 248, 248, 257, 257, 298, 298, 299, 299, 361, 361, 362, 362, 387, 387, 388, 388, 396, 396, 396, 396, 501, 501, 502, 502, 731, 731, 731, 731, 844, 844, 846, 846, 980, 980, 980, 980]}, "(0, 0, ζ)": {"ζ = 0": [0, 0, 0, 34, 51, 53, 55, 55, 69, 72, 80, 87, 90, 92, 100, 101, 111, 118, 128, 140, 144, 147, 151, 154, 155, 156, 157, 158, 159, 163, 164, 164, 172, 190, 210, 229, 241, 244, 244, 250, 250, 255, 259, 270, 308, 309, 319, 320, 325, 326, 335, 336, 397, 400, 424, 424, 480, 480, 551, 551, 590, 628, 724, 724, 838, 840, 841, 907, 997, 1008, 1010, 1055], "ζ = 1/4*": [30, 30, 35, 37, 42, 50, 58, 63, 67, 74, 83, 90, 92, 95, 99, 100, 110, 117, 118, 140, 141, 147, 155, 156, 156, 157, 157, 158, 161, 163, 163, 170, 175, 181, 215, 227, 238, 243, 243, 243, 251, 251, 256, 260, 314, 317, 318, 319, 332, 333, 334, 335, 392, 394, 415, 415, 480, 481, 551, 552, 613, 631, 724, 724, 827, 836, 873, 907, 988, 1001, 1021, 1043], "ζ = 1/2": [42, 42, 46, 46, 57, 57, 59, 59, 62, 62, 81, 81, 92, 92, 105, 105, 116, 116, 127, 127, 149, 149, 154, 154, 156, 156, 159, 159, 161, 161, 170, 170, 174, 174, 226, 226, 230, 230, 242, 242, 251, 251, 254, 254, 318, 318, 322, 322, 334, 334, 340, 340, 388, 388, 407, 407, 481, 481, 552, 552, 630, 630, 724, 724, 830, 830, 899, 899, 989, 989, 1033, 1033]}}, "density_of_states": {"bin_width_cm-1": 100, "percent_of_modes": [17, 25, 18, 15, 5, 4, 2, 4, 5, 4, 2]}, "mean_frequency_cm-1": 327, "mean_frequency_by_element_cm-1": {"Cd": 113, "V": 387, "O": 432, "Cl": 162}, "debye_temperature_of_the_mean_frequency_K": 627, "widest_gap_cm-1": 70, "branch_groups": [{"branches": 56, "range_cm-1": [0, 424], "kinetic_energy_percent": {"O": 41, "Cd": 21, "Cl": 21, "V": 16}}, {"branches": 8, "range_cm-1": [480, 757], "kinetic_energy_percent": {"O": 84, "V": 16}}, {"branches": 4, "range_cm-1": [827, 907], "kinetic_energy_percent": {"O": 78, "V": 22}}, {"branches": 4, "range_cm-1": [977, 1055], "kinetic_energy_percent": {"O": 77, "V": 23}}], "zero_point_energy_meV_per_atom": 60.8, "vibrational_free_energy_meV_per_atom": {"50 K": 60, "100 K": 57, "200 K": 44, "298 K": 22, "600 K": -83, "1000 K": -277}, "vibrational_entropy_J_per_K_mol_atoms": {"50 K": 2.8, "100 K": 8.2, "200 K": 17.8, "298 K": 25.1, "600 K": 40.2, "1000 K": 52.4}, "isochoric_heat_capacity_J_per_K_mol_atoms": {"50 K": 5.1, "100 K": 10.8, "200 K": 16.8, "298 K": 19.7, "600 K": 23.1, "1000 K": 24.2}, "isochoric_specific_heat_at_298_K_J_per_g_K": 0.48, "mean_on_site_force_constant_N_per_m": {"Cd": 111, "V": 669, "O": 252, "Cl": 64}, "rms_displacement_along_one_axis_at_298_K_Å": null, "rms_displacement_along_one_axis_at_0_K_Å": null, "rms_displacement_by_axis_at_298_K_Å": null}, "structure": {"cell": {"a": 15.822, "b": 3.643, "c": 6.864}, "sites": [["Cd", "4c", 0.1676, 0.25, 0.0769], ["V", "4c", 0.4962, 0.25, 0.8181], ["O", "4c", 0.0088, 0.25, 0.3953], ["O", "4c", 0.0786, 0.25, 0.822], ["O", "4c", 0.4074, 0.25, 0.6819], ["Cl", "4c", 0.2307, 0.25, 0.4401]], "relaxed_in": "r²SCAN", "starting_structure": "a calculated one from the Materials Project"}, "ground_state": {"method": "r²SCAN", "program": "dft", "energy_above_hull_meV_per_atom": 4, "magnetic_order": "none"}, "notes_on_the_results": {"notes": ["No mode is imaginary at the wavevectors that were calculated. Between them the interpolation dips to 5i cm⁻¹ in a few modes, which is probably its own error. Calculated directly at q = (3/8, 0, 1/8), where it gave 4i, the lowest mode is 17 cm⁻¹.", "The zone's boundary is listed only where a wave doubles the cell. The softest mode there has 45% of its kinetic energy on Cd, 22% on V, 20% on O and 12% on Cl, and moves the atoms mostly along b.", "The displacements are unsettled and may be far off, and the sums at 50 to 200 K are less sure than the rest, since they rest on the longest waves, which the interpolation makes too soft."]}, "run_times": {"this_property": ["r²SCAN single point, 2 runs (24 atoms, 64 k-points): 34 to 60 s each on 4 vCPUs (AMD EPYC).", "r²SCAN single point, 121 runs: from 14 s (24 atoms, 64 k-points) to 7.9 min (192 atoms, 8 k-points) on 16 vCPUs, summing to 3.1 h.", "r²SCAN DFPT permittivity and Born charges with their ground state (24 atoms, 30 k-points, further k-points of its own for the field's response): 19 s on 16 vCPUs (AMD EPYC).", "phonopy, phonon spectrum and thermal properties from given force constants (24 atoms): 5 s on 4 vCPUs (AMD EPYC).", "phonopy, phonon density of states from given force constants (24 atoms): 2 s on 4 vCPUs (AMD EPYC).", "phonopy, phonon dispersion from given force constants (24 atoms): 2 s on 4 vCPUs (AMD EPYC).", "Together these used 50 vCPU-hours."]}}